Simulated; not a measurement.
{"formula": "Th7Co3", "space_group": "P6_3mc", "property": "Bader charges", "method": {"name": "r²SCAN, with Bader's analysis of the density", "program": "our DFT code", "known_error": "In our tests on over 100 crystals, our DFT code's and VASP's mean charges of an element differed by 0.01 e in the median, and by about 0.3 e at most, in perchlorates, where our DFT code's match a calculation with all the electrons."}, "notes": ["Sites are numbered by element in the order of the structure's list, and are given only where an element's atoms differ by 0.05 e or more.", "A Bader charge is not an oxidation state: in a salt it's usually smaller, and in an alloy it also counts how the atoms share the space.", "Our own script averages the atoms' charges, and gives any maximum of the density on a bond between two like atoms of a non-metal or metalloid to those atoms.", "Electrons between the atoms, as in an electride, count as an atom's unless the density has a maximum there.", "The values leave out spin–orbit coupling."], "values": {"mean_charges_e": {"Th": 0.67, "Co": -1.55}, "charges_of_unlike_sites_e": {"Th1": 0.74, "Th2": 0.77, "Th3": 0.53}, "mean_basin_volumes_Å3": {"Th": 27.5, "Co": 20.1}}, "structure": {"cell": {"a": 9.696, "c": 6.206}, "sites": [["Th", "2b", "1/3", "2/3", 0], ["Th", "6c", 0.1254, 0.8746, 0.2031], ["Th", "6c", 0.4557, 0.5443, 0.5056], ["Co", "6c", 0.184, 0.816, 0.7481]], "relaxed_in": "r²SCAN", "starting_structure": "a measured one from the Crystallography Open Database"}, "ground_state": {"method": "r²SCAN", "program": "our DFT code", "energy_above_hull_meV_per_atom": 0, "magnetic_order": "none"}, "run_times": {"this_property": ["Our DFT code, r²SCAN single point with Bader charges (20 atoms, 200 k-points): 42 s on 16 vCPUs (AMD EPYC)."]}}